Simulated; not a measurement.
{"formula": "MnSnF6", "space_group": "R-3", "property": "lattice thermal conductivity", "of": {"temperature_K": 600}, "method": {"name": "the phonons' Boltzmann equation with three-phonon, four-phonon and isotope scattering but none by spins, and wave-like tunnelling between branches, on forces from r²SCAN+U", "program": "The DFT code, phono3py 4.13 and FourPhonon 1.3, with our own scripts for the force constants", "known_error": "In our tests near 300 K, some in PBEsol, crystals that were too anharmonic for this method or had imaginary modes came out at 0.3 to 4 times the measured value."}, "notes": ["The crystal is taken as perfectly ordered, and any mixing of its elements on one kind of site, as in a solid solution, would usually lower the conductivity, and greatly if their masses differ widely.", "Wavevectors q are in the reciprocal axes of the conventional cell.", "The values leave out spin–orbit coupling.", "The remaining notes are on the crystal's structure and ground state.", "In our tests on five chlorides and bromides, the gap in r²SCAN with a U was up to 1.5 eV too narrow. We have tested no fluoride, whose gap may be several eV too narrow.", "r²SCAN+U can choose the wrong magnetic order, or give one to a crystal that really has none."], "caution": "Some of these results are doubtful; see the notes after them.", "structure": {"cell": {"a": 5.291, "c": 14.319}, "sites": [["Mn", "3a", 0, 0, 0], ["Sn", "3b", 0, 0, 0.5], ["F", "18f", 0.0121, 0.3842, 0.2468]], "relaxed_in": "r²SCAN+U (U = 1.7 eV on Mn)", "starting_structure": "a calculated one from the Materials Project"}, "values": {"conductivity_W_per_m_K": null}, "ground_state": {"method": "r²SCAN+U", "program": "dft", "energy_above_hull_meV_per_atom": 0, "magnetic_order": "antiferromagnetic"}, "notes_on_the_results": {"notes": ["The conductivity isn't settled, since at 600 K the calculated widths of its phonons are on average 9.6% of their frequencies, and we trust this perturbation theory only up to 8%. The fitted force constants give no imaginary phonon.", "The solution itself came to 1.88 W/(m K), as a mean over directions. That and the figures below may be far off, and count as no values. In our tests, crystals that were too anharmonic mostly came out at 0.4 to 0.9 times their measured conductivities, but CuI at 4 times. The force constants were fitted to the forces in 84 randomly displaced supercells, with Born charges found by perturbation theory with PBEsol+U, on the crystal as relaxed in that, with a U of 3.9 eV on Mn.", "By direction, the solution came to 1.71 W/(m K) in the plane of a and b, and 2.24 along c.", "The forces are those of the antiferromagnetic state that was calculated, at 0 K. Its spins then have less symmetry than the crystal, so the fit averages the force constants over their domains, and misses the harmonic forces by 0.3%. Heat that the spins carry is left out, and so is their scattering of phonons. That scattering would lower the lattice's part, above all where the spins are disordered. In our test at 300 K, MnF₂, MnO and MnTe, and NiO and Fe₂O₃ with a U, came out at 0.7 to 1.4 times their measured conductivities, but Cr₂O₃ at 3.4 times.", "The heat capacity is 2.73 MJ/(m³ K). In displacements as large as classical thermal motion's, the cubic forces are 28% of the harmonic ones. The strongest bonds set that figure, which says little of a loosely held atom. Over all the modes, most of which carry little heat, the phonons' widths are on average 9.6% of their frequencies. Four-phonon collisions make 31% of the scattering of those that carry the heat.", "Half of the heat is carried by phonons below 52 cm⁻¹, and nine tenths below 180, in a spectrum that reaches 629 and whose widest gap runs from 342 to 460. Half is carried by free paths of over 4.7 nm, in modes that hold 2.4% of the heat capacity. Half is carried by phonons that are faster than 2.5 km/s, and half by those that live longer than 1.9 ps. These medians follow whichever modes still carry the heat, so more scattering can raise them.", "By frequency, in steps of 50 cm⁻¹ from zero, the shares of the heat are 47, 35, 5, 4, 3 and 2%, with 4% above 300. By branch, counted from the lowest at each wavevector, the first 6 carry 35, 30, 16, 1, 1 and 3%, and the other 18 together 14%.", "These are the 8 modes with the largest shares of the heat on this mesh of 1,089 wavevectors, each with its number of equivalent wavevectors, its frequency, speed and lifetime, and their joint share: branch 1 at q = (1/11, 0, 0), ×6, 13 cm⁻¹, 3.0 km/s, 19 ps, 4.0%; branch 2 at q = (1/11, 0, 0), ×6, 16 cm⁻¹, 3.2 km/s, 14 ps, 3.5%; branch 2 at q = (0, 1/11, 1/3), ×6, 21 cm⁻¹, 3.1 km/s, 10 ps, 2.4%; branch 3 at q = (1/11, 0, 0), ×6, 24 cm⁻¹, 4.2 km/s, 5.5 ps, 2.3%; branch 1 at q = (0, 1/11, 1/3), ×6, 18 cm⁻¹, 2.2 km/s, 12 ps, 1.5%; branch 3 at q = (0, 0, 1/3), ×2, 30 cm⁻¹, 3.7 km/s, 9.2 ps, 1.4%; branch 3 at q = (1/11, 0, 1/3), ×6, 38 cm⁻¹, 3.7 km/s, 3.2 ps, 1.1%; branch 2 at q = (1/11, 1/11, 1/3), ×6, 28 cm⁻¹, 3.3 km/s, 4.8 ps, 1.0%. The modes nearest Γ also stand for the longer waves that the mesh misses, so their shares, and those of the lowest frequencies, depend on the mesh. The four-phonon rates are sampled at random, so the lifetime and share of a mode that is scattered mostly that way can be far off.", "It would be 35% higher without four-phonon scattering, the same with one isotope of each element, and the same by relaxation times, which treat every collision as resisting the flow. Tunnelling between modes gives 29% of it, or 0.54 W/(m K), which is left out of the shares of the heat above. Our own correction for the longest sound waves, which phono3py's mesh samples poorly, gives 6% of the conductivity. In grains of 100 nm, whose walls scatter every phonon, it is 1.76 W/(m K), or 94% as much. Of the heat in those grains, tunnelling aside, half is carried below 56 cm⁻¹ and nine tenths below 197, and the lowest three branches carry 80%. With the bulk crystal's tunnelling, the conductivity within such a grain is 1.61 W/(m K) along a, 1.61 along b and 2.04 along c. Tunnelling isn't calculated again for the mean values without four-phonon scattering, with one isotope of each element and in grains, but is held at 0.54 W/(m K).", "By the fitted force constants, the lowest optical mode at Γ is 103 cm⁻¹, with 100% of its kinetic energy on F; and the lowest mode of the waves that double the cell, at q = (0, 1/2, 1), is 45 cm⁻¹, with 47% of its kinetic energy on Sn, 33% on F and 21% on Mn.", "At 600 K its phonons are strongly damped. Heat then also shifts their frequencies, which is left out, and can change the value by a third or more.", "A separate calculation of its harmonic spectrum, by frozen waves, found no imaginary mode at its own wavevectors."]}, "run_times": {"this_property": ["Drawing of randomly displaced supercells: 2 s on 4 vCPUs (Intel Xeon).", "r²SCAN+U single point, 88 runs (spin-polarised): from 11 s (64 atoms, 4 k-points) to 39 s (80 atoms, 2×2×2 k-mesh) on 16 vCPUs (AMD EPYC), summing to 28 min.", "PBEsol+U single point (16 atoms, 48 k-points, spin-polarised): 9 s on 4 vCPUs (AMD EPYC).", "PBEsol+U single point (16 atoms, 168 k-points, spin-polarised): 14 s on 16 vCPUs (AMD EPYC).", "PBEsol+U relaxation (16 atoms, 48 k-points, spin-polarised, 8 steps): 15 s on 16 vCPUs (AMD EPYC).", "PBEsol+U single point with band energies, 2 runs (16 atoms, 168 k-points, spin-polarised): 15 s (bands at 37 k-points) and 17 s (bands at 151 k-points) on 16 vCPUs (AMD EPYC).", "PBEsol+U DFPT permittivity and Born charges with their ground state (16 atoms, 64 k-points, 64-point k-mesh for the field's response in a reduced basis, spin-polarised): 2.7 min on 16 vCPUs (AMD EPYC).", "phono3py and FourPhonon, phonon Boltzmann transport with three-phonon scattering and randomly sampled four-phonon processes, after a fit of force constants to given forces (8 atoms, 1,089 three-phonon q-points): 3.5 min on 16 vCPUs (AMD EPYC).", "Together these used 9.5 vCPU-hours."]}}